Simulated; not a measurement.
{"formula": "Sm2Zn6Ge3", "space_group": "P-62m", "property": "surface energy and work function", "of": {"face": "(1 1 -2 1)", "terminations": ["Zn, with Ge at 0.31 Å beneath it as cut", "4 Zn, with Zn at 0.35 Å beneath it as cut"]}, "method": {"name": "r²SCAN on a slab", "program": "our DFT code", "known_error": "In our r²SCAN tests, work functions were 0.2 eV too low on average and up to 0.7 (37 faces of 16 crystals), and five elements' mean surface energies within 21% of measurement; compounds' are untested."}, "notes": ["The surface stress is rough: in our test on one face of a metal, it went from 0.8 to 1.9 N/m with the mesh and the thickness.", "The cut breaks 13.8 Sm–Zn (3.21 to 3.38 Å), 8.3 Sm–Ge (3.10 Å), 8.3 Zn–Ge (2.49 to 2.61 Å) and 8.3 Zn–Zn (2.78 Å) bonds per nm², for the two new faces together.", "The slab's two sides differ, so its energy and stress are their means, and any pair of numbers is in the order of the terminations.", "The slab is bare and stoichiometric. A learned potential (PET-OMat) chose its cut and starting positions, from which r²SCAN relaxed it, with its middle held. A reconstruction may have been missed, and no other thickness was tried.", "The remaining notes are on the crystal's structure and ground state.", "Sm is calculated as trivalent, with its 4f electrons held in the core, so their moment and levels are left out. Its PAW file is pslibrary's, regenerated with an added f projector that was set by agreement with VASP."], "values": {"mean_surface_energy_J_per_m2": 1.01, "work_function_eV": [4.42, 3.91], "mean_tensile_surface_stress_averaged_over_directions_N_per_m": 1.0, "outer_atoms_move_out_from_slab_middle_A": [{"Zn": -0.49}, {"Zn": {"least": -0.17, "greatest": 0.09}}]}, "structure": {"cell": {"a": 7.56, "c": 4.04}, "sites": [["Sm", "2c", "1/3", "2/3", 0], ["Zn", "3f", 0.1893, 0, 0], ["Zn", "3g", 0.7121, 0, 0.5], ["Ge", "3g", 0.3832, 0, 0.5]], "relaxed_in": "r²SCAN", "starting_structure": "a measured one from the Crystallography Open Database", "slab": {"atoms": 44, "thickness_A": 11.0, "surface_cell": {"a": 8.57, "b": 8.57, "gamma": 99.6}}}, "ground_state": {"method": "r²SCAN", "program": "our DFT code", "energy_above_hull_meV_per_atom": 0, "magnetic_order_without_4f_moments": "none"}, "notes_on_the_results": {"notes": ["Another cut of this face gives 1.08 J/m², as the mean of its two sides."]}, "run_times": {"this_property": ["The learned potential PET-OMat, first guess at the structure, which DFT may not use (11 atoms): 8 s on 4 vCPUs (AMD EPYC).", "The learned potential PET-OMat, screening and relaxations of candidate slabs, 3 runs (at most 112 atoms): from 49 s (1 face) to 6.0 min (11 faces) on 16 vCPUs (AMD EPYC), summing to 7.7 min.", "Our DFT code, r²SCAN relaxation in a fixed cell, 5 runs (cell with vacuum): from 38 s (22 atoms, 45 k-points, 6 steps) to 15 min (88 atoms, 15 k-points, 11 steps) on 16 vCPUs, summing to 20 min.", "Our DFT code, r²SCAN single point, 8 runs: from 42 s (33 atoms, 64 k-points, cell with vacuum) to 8.7 min (88 atoms, 28 k-points, cell with vacuum) on 16 vCPUs, summing to 17 min.", "Our DFT code, r²SCAN single point, 2 runs (11 atoms): 39 s (1,088 k-points) and 1.8 min (1,120 k-points) on 4 vCPUs (Intel Xeon).", "Together these used 12 vCPU-hours.", "These runs were for 5 cuts of its faces together."]}}